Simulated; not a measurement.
{"formula": "Ta4W3", "space_group": "I4/mmm", "property": "optical response and colour of a metal", "method": {"name": "r²SCAN", "program": "dft", "known_error": "In our tests on 21 metals, its reflectance near 633 nm missed the measured one by 4 percentage points in the median, but by 19 to 28 in copper, TiN and AuAl₂, and in an earlier test by 38 in VN."}, "notes": ["The spectrum is that of independent particles, without local fields or spin–orbit coupling. The free electrons' damping isn't calculated, but taken as 0.1 eV. The transitions between bands are smeared by 0.1 eV, and their lifetimes, which would smooth peaks and dips, are left out.", "A reflectance is a flat surface's at normal incidence, and the colour is that of its mirror reflection in daylight. They and ε are means over polarisations. The film is free-standing and has that mean ε, and the sunlight is AM1.5G. The sphere is far smaller than the wavelength, and a value for a range is a mean over photon energy.", "The lowest plasmon is taken as the first energy at which ε₁ rises through zero with an ε₂ under 2, or under 5 if that zero is sharp. The strongest peak of energy loss can lie far higher. Over 8 eV ε₁ often grazes zero, so the plasmon can be many eV wide, and another zero could have counted. Its energy hasn't been tested against measurement."], "values": {"unscreened_plasma_energy_of_free_electrons_eV": 6.91, "least_unscreened_plasma_energy_over_polarisations_eV": 6.01, "polarisation_of_plasmon_and_onset": "across c", "lowest_plasmon_eV": 21.62, "interband_onset_eV": null, "reflectance_percent": {"450 nm": 50, "550 nm": 52, "633 nm": 54, "650 nm": 55}, "permittivity_at_633_nm": {"ε1": 0.41, "ε2": 21}, "interband_ε2": {"0.5 eV": 36, "0.75 eV": 25, "1 eV": 24, "1.25 eV": 18, "1.5 eV": 18, "2 eV": 20, "3 eV": 18, "5 eV": 17}, "colour_CIELAB": {"L*": 78, "a*": 1, "b*": 2, "C*": 2}, "sunlight_absorbed_by_an_opaque_piece_percent": 37, "daylight_through_a_10_nm_film_percent": 22, "width_of_hyperbolic_range_eV": 0.0, "absorption_of_a_small_sphere_in_water_um2_per_um3": {"400 to 700 nm": 12, "700 to 1350 nm": 5.5}, "mean_interband_ε2_from_800_to_2500_nm": 23}, "structure": {"cell": {"a": 3.223, "c": 22.924}, "sites": [["Ta", "4e", 0, 0, 0.1454], ["Ta", "4e", 0, 0, 0.4304], ["W", "2a", 0, 0, 0], ["W", "4e", 0, 0, 0.2834]], "relaxed_in": "r²SCAN", "starting_structure": "a calculated one from the Alexandria database"}, "ground_state": {"method": "r²SCAN", "program": "dft", "energy_above_hull_meV_per_atom": 20, "magnetic_order": "none"}, "notes_on_the_results": {"notes": ["The DFT code found the electrons' ground state again for the spectrum, with its own PAW datasets, at the structure that an earlier build had relaxed. Since the spectrum nears the absorption edge of a shell in those datasets' cores, the DFT code then generated new datasets on the fly, with more valence electrons, and repeated the SCF. The spectrum is from those. The spectrum's ε₁ includes, at each photon energy, the part from the empty bands above those that are summed, and from the atoms' cores where their datasets allow that.", "The free electrons' plasma energy is 6.91 eV (7.3 across c and 6.0 along c). The plasmon is given for light polarised across c, where the crystal conducts best. That polarisation's ε₁ first rises through zero at 2.07 eV, but with an ε₂ of 20 that is too damped to count as a plasmon. The lowest zero that is sharp, or has little loss, is the plasmon at 21.62 eV.", "Up to 8 eV, the mean ε₂ of the transitions between bands has a local peak of 20 at 5.3 eV. For light polarised across c, the ε₂ of the transitions between bands is already over 1 at 0.3 eV, the lowest energy that is looked at, so no onset is given. A clear window, in which it stays under 1 just above the plasmon, is looked for only where the plasmon lies under 5 eV.", "At 633 nm, by axis, ε is −1.1 + 20i across c and 3.4 + 23i along c.", "The absorption of a small sphere of it in water has no strong, clear peak between 0.5 and 5 eV, but rises to 27 μm² per μm³ by 5 eV. The sphere's plasmon needs ε₁ near −3.5 and a small ε₂.", "From 1.57 eV to 2.07 eV, ε₁ is negative for one polarisation and positive for another, and that is the widest of several such stretches. But to count as hyperbolic it has to be larger in size than ε₂ in both, and no such range is 0.05 eV wide. Within that stretch it comes nearest at 1.69 eV, where ε is −2.6 + 21i across c and 2.6 + 21i along c.", "ε₁ only grazes zero at the plasmon of 21.62 eV, so a small change in ε₁ would remove that crossing. At energies just above the plasmon it stays under 0.01, and it turns negative again at 21.94 eV. Its widest positive stretch after that is from 22.41 eV to the spectrum's end, at 24.00 eV."]}, "run_times": {"this_property": ["r²SCAN single point with independent-particle optics (7 atoms, 484 k-points, 73 empty bands, k·p interpolation between 242 of the k-points): 52 s on 16 vCPUs (Intel Xeon)."]}}